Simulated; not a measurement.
{"formula": "NdRh3Si2", "space_group": "P6/mmm", "property": "orbital make-up of the electronic states", "method": {"name": "r²SCAN, with Löwdin's projections of the states", "program": "our DFT code", "known_error": "In our tests on 61 crystals, our DFT code and VASP agreed within 0.05 eV on a centre and 1 point on a share nine times in ten, but another choice of orbitals often changes a share by 10 to 60% of itself, and typically moves a centre by 0.1 eV, or by 0.3 for an early metal's d and 0.7 for a metal's p."}, "notes": ["Our DFT code projects the states on free atoms' orbitals, made orthogonal by Löwdin's method, and our own script averages over energy, so counts and shares are approximate.", "A shell's centre is the mean energy of the middle 80% of its filled states, over all its element's atoms, and its marks are the means around their 10% and 90% points. Its count includes its share of the bonds, so a formally empty shell has one too.", "Energies are from the Fermi level, and states are counted down to −12 eV, or −17 for Nd 5d and Si 3p. A shell may have gaps between its marks, so its centre is a mean and needn't be a level. Weight in a distant band can pull a mark far out, and the centre too.", "Densities of states are of both spins, and are converged to about 5%, except beside narrow peaks and in dips. Those at the Fermi level are averaged over about 0.1 eV, so beside a steep edge they take in its tail.", "The rest of the states lies in shells that aren't named, such as most elements' outer s, or in no orbital, as between the atoms. Most metals' empty p shells aren't projected on, so their neighbours' counts and shares take in part of that weight.", "The d shell of Nd is wide enough to take in part of the neighbours' states, so its weight in the filled states and at the Fermi level can be too high.", "The remaining notes are on the crystal's structure and ground state.", "A real form can lie above another if it is made at high pressure or temperature. DFT can also misrank two forms, as r²SCAN puts rutile above anatase, and hcp Co above bcc.", "Nd is calculated as trivalent, with its 4f electrons held in the core, so their moment and levels are left out. Its PAW file is pslibrary's, regenerated with an added f projector that was set by agreement with VASP."], "caution": "The crystal's structure or ground state is in some doubt; see the notes after the results.", "structure": {"cell": {"a": 5.569, "c": 3.64}, "sites": [["Nd", "1a", 0, 0, 0], ["Rh", "3g", 0.5, 0, 0.5], ["Si", "2c", "1/3", "2/3", 0]], "relaxed_in": "r²SCAN", "starting_structure": "a calculated one from the Materials Project"}, "values": {"filled_shells": {"Nd 5d": {"electrons_per_atom": 2.1, "centre_eV": -2.9, "lower_mark_eV": -7.1, "upper_mark_eV": -0.6}, "Rh 4d": {"electrons_per_atom": 8.4, "centre_eV": -3.14, "lower_mark_eV": -5.6, "upper_mark_eV": -1.4}, "Si 3p": {"electrons_per_atom": 2.7, "centre_eV": -4.23, "lower_mark_eV": -6.5, "upper_mark_eV": -1.0}}, "states_at_the_fermi_level_per_eV_per_atom": 0.24, "mean_states_per_eV_per_atom_in_ranges_from_the_fermi_level": {"−1.5 to 0 eV": 0.52, "−0.3 to 0 eV": 0.33, "0 to 0.3 eV": 0.21, "0 to 1.5 eV": 0.58}, "shares_at_the_fermi_level_percent": {"Rh 4d": 42, "Si 3p": 27, "Nd 5d": 16, "the rest": 15}, "states_at_the_fermi_level_per_eV_per_atom_of_its_element": {"Nd 5d": 0.24, "Rh 4d": 0.2, "Si 3p": 0.2}}, "ground_state": {"method": "r²SCAN", "program": "our DFT code", "energy_above_hull_meV_per_atom": 42, "magnetic_order_without_4f_moments": "none"}, "notes_on_the_results": {"notes": ["Within 1.5 eV of the Fermi level the density of states, per eV and atom and averaged over about 0.1 eV, is highest (1.13) at the lower end of that range. Within 1.5 eV of the Fermi level it is lowest (0.21) at +0.15 eV.", "The remaining notes are on the crystal's structure and ground state.", "The crystal lies 42 meV per atom above another structure of this formula, one from the Materials Project in space group Imma."]}, "run_times": {"this_property": ["Our DFT code, r²SCAN single point with density of states (6 atoms, 640 k-points, 3,528-point k-mesh for the density of states): 27 s on 4 vCPUs (AMD EPYC)."]}}